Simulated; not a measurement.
{"formula": "CuIr5S8", "space_group": "F-43m", "property": "Mössbauer parameters", "of": {"nucleus": "193Ir"}, "method": {"name": "r²SCAN", "program": "dft", "known_error": "These runs use the DFT code's usual PAW data, as the ground state did."}, "notes": ["The hyperfine field rests on the calculated magnetic order, leaves out its orbital and dipolar parts, which can be as large, and isn't given as a value. It has hardly been tested at this nucleus, and may be several times off.", "Spin–orbit coupling is left out, which can move the gradients at and beside Ir. In our tests it moved some heavy elements' by next to nothing, and Bi's in Bi₂Se₃ by over half.", "The gradients are those of the magnetic state, whose order, uneven filling of the orbitals or slight distortion can give a site a gradient or an asymmetry that the structure's symmetry forbids.", "The gradient at Ir depends on how its open d shell is filled, which spin–orbit coupling, left out here, can change. In our tests on four salts of Fe with nearly degenerate d orbitals, the splittings were mostly 1.6 to 3 times too large.", "The remaining notes are on the crystal's structure and ground state.", "The magnetic orders were compared without spin–orbit coupling, which is strong on Ir, and can change which is lowest.", "r²SCAN can give a metal moments that are too large, or that the real one lacks, and can choose the wrong order."], "caution": "The crystal's structure or ground state is in some doubt; see the notes after the results.", "structure": {"cell": {"a": 9.861}, "sites": [["Cu", "4a", 0, 0, 0], ["Ir", "4c", 0.25, 0.25, 0.25], ["Ir", "16e", 0.6262, 0.6262, 0.6262], ["S", "16e", 0.3852, 0.3852, 0.3852], ["S", "16e", 0.8653, 0.8653, 0.8653]], "relaxed_in": "r²SCAN", "starting_structure": "a calculated one from the Alexandria database"}, "values": {"sites": {"Ir1": {"isomer_shift_mm_per_s": -0.85, "quadrupole_splitting_mm_per_s": 0, "contact_hyperfine_field_T": null}, "Ir2": {"isomer_shift_mm_per_s": -0.41, "quadrupole_splitting_mm_per_s": -1.4, "Vzz_1e21_V_per_m2": -9.06, "asymmetry": 0, "Vzz_axis": "along ⟨111⟩", "contact_hyperfine_field_T": null}}, "mean_isomer_shift_mm_per_s": -0.5}, "ground_state": {"method": "r²SCAN", "program": "dft", "energy_above_hull_meV_per_atom": 77, "magnetic_order": "ferromagnetic"}, "notes_on_the_results": {"notes": ["The parameters are for atoms at rest. Velocities are for the γ ray of 73 keV. The splitting has the sign of eQVzz, for the ground level's tabulated quadrupole moment Q of +751 mb (Stone, IAEA, INDC(NDS)-0833, 2021). A site's number counts its element's sites in the structure's order.", "At Ir1 the calculation gives a contact hyperfine field of −25.8 T, counted as positive along the crystal's net spin moment.", "At Ir2 the calculation gives a contact hyperfine field of +20.7 T, counted as positive along the crystal's net spin moment.", "By Löwdin's projections in the DFT code, Ir1's d orbitals hold 7.91 electrons; Ir2's d orbitals hold 7.84 electrons, and dxy + dx²−y² − (dxz + dyz)/2 − dz² is −0.07, with z along the axis of Vzz. These counts move charge from anions to cations, so they compare only between sites with like neighbours, and to about 0.03 electron. A positive imbalance makes Vzz more positive, but uneven p orbitals, which aren't counted, often outweigh it.", "The isomer shift is against Ir metal, from the density at the nucleus by a straight line that is fitted to the measured shifts of 7 sites. So few sites make the known error itself unsure, and five of them are complex ions, which we calculated in salts of our own choice.", "The remaining notes are on the crystal's structure and ground state.", "The Ir ions lie on a symmetry axis and, by a rough count from the net moment, may have their d level partly filled. Uniform strains that split it led to no clearly lower state, but no run started from a Jahn–Teller distortion that alternates from ion to ion. So r²SCAN could have missed a gap that needs such a distortion, or an order of the orbitals or charges."]}, "run_times": {"this_property": ["r²SCAN single point with electric field gradients (14 atoms, 9×9×9 k-mesh, spin-polarised): 1.8 min on 4 vCPUs (Intel Xeon).", "r²SCAN single point with electric field gradients on a coarser k-mesh as a check (14 atoms, 7×7×7 k-mesh, spin-polarised): 47 s on 4 vCPUs (Intel Xeon).", "r²SCAN single point (14 atoms, 8×8×8 k-mesh, spin-polarised): 25 s on 16 vCPUs (Intel Xeon).", "Together these used 17 vCPU-minutes."]}}